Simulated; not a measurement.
{"formula": "CeN", "space_group": "Fm-3m", "property": "relaxed structure and ground state", "method": {"name": "r²SCAN", "program": "dft", "in_general": "The crystal is relaxed with density functional theory in a plane-wave PAW code, using r²SCAN, a meta-GGA functional, with spin. DFT starts from a learned potential's guess (PET-MAD or PET-OMat) where that lies near the starting structure, and from the starting structure too where the guess goes far. A few collinear magnetic orders are tried wherever a moment survives, and the relaxation keeps the starting symmetry unless such an order lowers it. All this is at 0 K, for perfectly ordered crystals, without zero-point energy, spin–orbit coupling, a Hubbard U or long-range dispersion forces."}, "notes": ["r²SCAN leaves the 4f electron of trivalent Ce at the Fermi level, which can make an insulator a metal. A partly filled 4f shell has several states in r²SCAN, and a calculation can end in one that is up to 0.1 eV per atom above the lowest."], "caution": "Some of these results are doubtful; see the notes after them.", "structure": {"cell": {"a": 5.08}, "sites": [["Ce", "4a", 0, 0, 0], ["N", "4b", 0.5, 0.5, 0.5]], "relaxed_in": "r²SCAN", "starting_structure": "a measured one from the Crystallography Open Database", "before_relaxation": {"space_group": "Fm-3m", "cell": {"a": 5.011}, "sites": [["Ce", "4a", 0, 0, 0], ["N", "4b", 0.5, 0.5, 0.5]]}}, "values": {"volume_Å3_per_atom": 16.39, "density_g_per_cm3": 7.81, "formation_energy_eV_per_atom": -1.7, "cohesive_energy_eV_per_atom": 6.08, "band_gap_eV": 0.0, "magnetic_order": "ferromagnetic", "net_spin_moment_μB_per_formula_unit": 0.69, "largest_atomic_spin_moment_μB": 0.6}, "measured": ["Measured at an unlisted temperature: a = 5.011 Å (Wyckoff, Crystal Structures, volume 1, 1963; COD 9008612). The relaxed volume is 4.2% larger."], "notes_on_the_results": {"notes": ["Relaxed CeN: space group Fm-3m, 2 atoms in the primitive cell, 16.39 Å³ per atom, 7.81 g/cm³", "Neighbours: Ce has 6 N at 2.54 Å and 12 Ce at 3.59 Å [CeN₆ octahedron]. N has 6 Ce at 2.54 Å.", "Formation energy: −1.700 eV per atom, from fcc Ce (space group Fm-3m) and N₂ molecules.", "Cohesive energy: 6.08 eV per atom, from free atoms. The elements' own are Ce 3.97, N 4.79. These all leave out spin–orbit coupling, which usually lowers a free atom's energy more than a bound one's, and so would probably lower the crystal's cohesive energy.", "Magnetism: undecided, since the lowest states are too close to rank with confidence. One has opposed spins and no net moment, and the results here are for another, which is ferromagnetic, with a net moment of 0.69 μB per formula unit (μ₀M = 0.247 T). The pairs that N bridges at over 140° are Ce–N–Ce at 5.08 Å (180°). The moments within atomic spheres, whose radii are about 0.4 of each atom's shortest bond and so grow with it, are Ce 0.60, N −0.05 μB.", "This is the lowest state found from seven collinear starts. On the structure relaxed from parallel spins, rougher runs with fewer k-points give the states these energies in meV per Ce, by the share of Ce–Ce pairs that are opposed: parallel, 0; 1/4 at 3.59 Å and half at 5.08 Å, +2.9; half at 3.59 Å and 2/3 at 5.08 Å, +10.8; 2/3 at 3.59 Å and none at 5.08 Å, +14.1; half at 3.59 Å and all at 5.08 Å, +14.9. With the full k-points, and relaxed only where that promised a gain, the best other state lies 2.7 meV per Ce higher. The best other state turns over less often than the simplest orders do, as with two layers up and two down, or unevenly, as with one spin in four. The lowest of those simplest orders lies at +15.3 meV per Ce with the full k-points. The list leaves out further states, from +15.6 up.", "Band gap (r²SCAN): none, so it is a metal. The density of states at the Fermi level, averaged over about 0.1 eV, is 0.88 per eV per atom. Its spin polarisation is 66%, in favour of the majority spin."]}, "run_times": {"this_calculation": ["r²SCAN single point, 8 runs: from 2 s (2 atoms, 12×12×12 k-mesh, light settings) to 64 s (8 atoms, 432 k-points, spin-polarised, light settings) on 4 vCPUs, summing to 2.6 min.", "r²SCAN single point (8 atoms, 2,000 k-points, spin-polarised): 49 s on 16 vCPUs (AMD EPYC).", "r²SCAN relaxation, 3 runs (2 atoms, spin-polarised): from 25 s (19×19×19 k-mesh, 4 steps) to 42 s (14×14×14 k-mesh, 5 steps) on 4 vCPUs, summing to 98 s.", "r²SCAN relaxation (4 atoms, 4,000 k-points, spin-polarised, 5 steps): 89 s on 16 vCPUs (Intel Xeon).", "r²SCAN single point with band energies (2 atoms, 20×20×20 k-mesh, bands at 199 k-points, spin-polarised): 25 s on 4 vCPUs (Intel Xeon).", "Together these used 56 vCPU-minutes."]}}